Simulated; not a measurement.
{"formula": "LiHoF4", "space_group": "I4_1/a", "property": "band gap", "method": {"name": "HSE06, without phonons or spin–orbit coupling", "program": "our DFT code"}, "notes": ["Real 4f levels can lie within the gap, and absorb light below it.", "The remaining notes are on the crystal's structure and ground state.", "Ho is calculated as trivalent, with its 4f electrons held in the core, so their moment and levels are left out. Its PAW file is pslibrary's, regenerated with an added f projector that was set by agreement with VASP."], "values": {"band_gap_eV": 10.28, "gap_type": "direct", "valence_top_at": "Γ", "conduction_bottom_at": "Γ", "least_direct_gap_eV": 10.28}, "structure": {"origin_choice": 2, "cell": {"a": 5.135, "c": 10.622}, "sites": [["Li", "4a", 0, 0.25, 0.125], ["Ho", "4b", 0, 0.25, 0.625], ["F", "16f", 0.1648, 0.0317, 0.7939]], "relaxed_in": "r²SCAN", "starting_structure": "a calculated one, made by putting other elements into a structure from the Materials Project or the Crystallography Open Database and relaxing it with the learned potential PET-OMat"}, "ground_state": {"method": "r²SCAN", "program": "our DFT code", "energy_above_hull_meV_per_atom": 0, "band_gap_eV": 8.88, "magnetic_order_without_4f_moments": "none"}, "notes_on_the_results": {"on_the_method": {"known_error": "In our tests on 19 halides to which it gave over 6 eV, HSE06 was 2 eV narrower than the measured gap on average."}}, "run_times": {"this_property": ["Our DFT code, HSE06 single point with band energies (12 atoms, 4×4×4 k-mesh, bands at 1 k-point): 17 s on 16 vCPUs (Intel Xeon)."]}}